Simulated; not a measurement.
{"formula": "In4Sb3Se", "space_group": "I-42m", "property": "orbital make-up of the electronic states", "method": {"name": "r²SCAN+rVV10, with Löwdin's projections of the states", "program": "our DFT code", "known_error": "In our tests on 61 crystals, our DFT code and VASP agreed within 0.05 eV on a centre and 1 point on a share nine times in ten, but another choice of orbitals often changes a share by 10 to 60% of itself, and typically moves a centre by 0.1 eV, or by 0.3 for an early metal's d and 0.7 for a metal's p."}, "notes": ["Our DFT code projects the states on free atoms' orbitals, made orthogonal by Löwdin's method, and our own script averages over energy, so counts and shares are approximate.", "A shell's centre is the mean energy of the middle 80% of its filled states, over all its element's atoms, and its marks are the means around their 10% and 90% points. Its count includes its share of the bonds, so a formally empty shell has one too.", "Energies are from the Fermi level, and states are counted down to −17 eV. A shell may have gaps between its marks, so its centre is a mean and needn't be a level. Weight in a distant band can pull a mark far out, and the centre too.", "Densities of states are of both spins, and are converged to about 5%, except beside narrow peaks and in dips. Those at the Fermi level are averaged over about 0.1 eV, so beside a steep edge they take in its tail.", "The rest of the states lies in shells that aren't named, such as most elements' outer s, or in no orbital, as between the atoms.", "These states are calculated without spin–orbit coupling, which would split In 5p, Sb 5p and Se 4p."], "structure": {"cell": {"a": 6.535, "c": 12.913}, "sites": [["In", "8i", 0.2453, 0.2453, 0.3772], ["Sb", "2a", 0, 0, 0], ["Sb", "4d", 0, 0.5, 0.25], ["Se", "2b", 0, 0, 0.5]], "relaxed_in": "r²SCAN+rVV10", "starting_structure": "a calculated one from the Alexandria database"}, "values": {"filled_shells": {"In 5s": {"electrons_per_atom": 1.2, "centre_eV": -6.66, "lower_mark_eV": -10.8, "upper_mark_eV": -2.8}, "In 5p": {"electrons_per_atom": 1.7, "centre_eV": null, "lower_mark_eV": null, "upper_mark_eV": -2.0}, "Sb 5s": {"electrons_per_atom": 1.5, "centre_eV": -10.34, "lower_mark_eV": -11.2, "upper_mark_eV": -6.6}, "Sb 5p": {"electrons_per_atom": 3.5, "centre_eV": -3.58, "lower_mark_eV": -6.7, "upper_mark_eV": -2.0}, "Se 4p": {"electrons_per_atom": 4.4, "centre_eV": -4.61, "lower_mark_eV": -6.8, "upper_mark_eV": -2.9}}, "states_at_the_fermi_level_per_eV_per_atom": 0.26, "mean_states_per_eV_per_atom_in_ranges_from_the_fermi_level": {"−1.5 to 0 eV": 0.083, "−0.3 to 0 eV": 0.25, "0 to 0.3 eV": 0.32, "0 to 1.5 eV": 0.61}, "shares_at_the_fermi_level_percent": {"In 5s": 29, "In 5p": 28, "Sb 5p": 23, "Se 4p": 7, "Sb 5s": 6, "the rest": 8}, "states_at_the_fermi_level_per_eV_per_atom_of_its_element": {"In 5s": 0.15, "In 5p": 0.15, "Sb 5s": 0.042, "Sb 5p": 0.16, "Se 4p": 0.14}}, "ground_state": {"method": "r²SCAN+rVV10", "program": "our DFT code", "energy_above_hull_meV_per_atom": 103, "magnetic_order": "none"}, "notes_on_the_results": {"notes": ["Part of In 5p lies far down, among the s bands, which pull its lower mark down to −11.2 eV, and can pull its centre too, which comes out at −4.73 eV, so neither is given as a value.", "Within 1.5 eV of the Fermi level the density of states, per eV and atom and averaged over about 0.1 eV, is highest (0.88) at +0.65 eV. Unaveraged, it is under 0.002, as in a gap or a very light band, from about −1.57 to −1.17 eV."]}, "run_times": {"this_property": ["Our DFT code, r²SCAN+rVV10 single point with density of states (8 atoms, 6×6×6 k-mesh, 11×11×11 k-mesh for the density of states): 32 s on 16 vCPUs (AMD EPYC)."]}}